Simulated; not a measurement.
{"material": "amorphous Ta₂O₅ on InP", "family": "amorphous insulators on silicon, germanium and other cubic channels", "design": {"channel": "InP", "host": "Ta", "guest": "Ta", "share": 0.1, "nitrogen": 0}, "what": "band alignment of amorphous Ta₂O₅ and InP(001), as the mean of 10 stacks", "method": "A stack is periodic, with two abrupt interfaces on InP(001), and has no native oxide, interlayer, hydrogen or fixed charge. Both of the channel's faces end in In. The insulator has just enough extra anions to take the electrons of the faces' cut bonds. The insulator was melted and quenched between the faces by the learned potential PET-MAD, with every mass set to 25 u, under restraints that keep the channel whole, its back bonds free of anions, the anions apart and the film unpolarised. Then r²SCAN relaxed it for up to about eight steps at one k-point, with the channel's inner planes held, and lined up the two sides by the potentials at their atoms. The insulator's edges are medians over 6 cells of the glass alone, which PET-MAD quenched and r²SCAN relaxed. They are from PBE0 with 1/ε∞ of exact exchange, in one snapshot of PET-MAD's zero-point and 300 K vibrations. The channel's edges are HSE06's at r²SCAN's lattice, with the valence edge raised as spin–orbit coupling raises r²SCAN's. The code is our DFT code, but for the channel's lattice and spin–orbit shift and the glass's ε∞, which are VASP's. The optical permittivity is from r²SCAN in VASP.", "check_against_measurements": {"summary": "This method failed its check, against internal photoemission from one group on 12 channels and photoemission from seven groups on silicon. Between channels, a change in the insulator's conduction edge over the channel's valence edge was 0.68 eV off (root mean square), where 0.5 was allowed and predicting no change gives 0.70. A change of insulator was 0.69 eV off for electrons, against 0.64, and 0.87 for holes, against 0.92. Without silica, both were about twice as far off as predicting no change. Against internal photoemission, the conduction edges of insulators other than silica lay 0.5 eV too low on silicon, on average, and 0.5 eV too high on germanium. Barriers for holes were 0.7 eV too high on average, and Al₂O₃'s and HfO₂'s on silicon 0.9 to 2.3 eV too high. Nine of the alloy channels weren't compared, SiGe among them. The channel's gap, which the barrier for electrons subtracts, is unchecked, as are the density, the permittivity and the bonds.", "properties": {}}, "caveats": ["The potential feels no long-range field, and it sets where the ions near the interface end up, and so the interface's dipole. Melting eight pairs again in r²SCAN moved their mean barriers by up to 0.7 eV, and the standard errors leave that out.", "A stack has a gap if r²SCAN gives it over 0.3 eV at its one k-point. The others are averaged in, and the mean is unsound if they are the majority.", "By our own rule, a cell is partly crystallised if its cations' strongest Bragg peak is over half a perfect crystal's. Glassy ones have 0.15 to 0.4 of it, and some lie between.", "The hybrid's gaps of these glasses can miss those of real films by about 2 eV either way. Silica's is 9.9 eV against a measured 8.9 (Afanas'ev and Stesmans, 2000)."], "percent_of_stacks_with_a_gap": 100.0, "channel_gap_ev": 1.329, "values": {"electron_barrier_ev": 1.889, "hole_barrier_ev": 2.46, "insulator_gap_ev": 5.679, "density_g_cm3": 6.855, "optical_permittivity": 3.909}, "standard_errors_of_sampling": {"electron_barrier_ev": 0.074, "hole_barrier_ev": 0.083, "insulator_gap_ev": 0.109, "density_g_cm3": 0.17, "optical_permittivity": 0.118}, "standard_deviation_between_stacks_ev": 0.172, "with_the_glass_edges_from": {"r2scan": {"electron_barrier_ev": 1.168, "hole_barrier_ev": 1.515}, "hse06": {"electron_barrier_ev": 1.547, "hole_barrier_ev": 2.192}, "dielectric_dependent_pbe0_at_rest": {"electron_barrier_ev": 1.932, "hole_barrier_ev": 2.62}}, "partly_crystallised_but_counted_with_the_rest": {"stacks": "0 of 10", "cells_of_the_glass": "0 of 6"}, "definitions": "The barrier for holes is the channel's valence edge less the insulator's, and that for electrons is the insulator's conduction edge less the channel's. By our own rule, the glass's valence edge passes over one filled level for every 20 anions, which in oxides usually puts it 0.2 to 0.7 eV under the highest, and with nitrogen can put it further. Its conduction edge passes over up to as many empty levels that are spread over fewer than ten atoms.", "run_times": ["r²SCAN and HSE06 on the channel's crystal in our DFT code (8 atoms): 28 s on 16 vCPUs (AMD EPYC).", "melt, quench and vibrations of the glass with PET-MAD, 6 runs (98 atoms): 900 to 1,981 s each on 4 vCPUs (AMD EPYC, Intel Xeon).", "r²SCAN relaxation of the glass in our DFT code, 6 runs (98 atoms): 135 to 507 s each on 16 vCPUs (AMD EPYC, Intel Xeon).", "levels of the glass in our DFT code, once with HSE06 and twice with dielectric-dependent PBE0, 6 runs (98 atoms): 205 to 414 s each on 16 vCPUs (AMD EPYC).", "melt and quench of the insulator on the channel with PET-MAD, 10 runs (233 atoms): 892 to 2,651 s each on 16 vCPUs (AMD EPYC, Intel Xeon).", "r²SCAN relaxation of the stack in our DFT code, 10 runs (233 atoms): 179 to 417 s each on 16 vCPUs (AMD EPYC, Intel Xeon)."]}